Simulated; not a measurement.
{"formula": "WMnAl", "space_group": "I4mm", "property": "altermagnetism and spin splitting", "method": {"name": "r²SCAN", "program": "dft", "known_error": "Its classing of a given order agreed with a second analysis for all 137 antiferromagnets in our tests, so it is as sure as the calculated order and structure."}, "notes": ["In the calculated order, spins are opposed in half of the Mn–Mn pairs at 2.97 Å and in half at 4.20 Å. The real crystal's pattern can be another.", "The values leave out spin–orbit coupling."], "caution": "The crystal's structure or ground state is in some doubt; see the notes after the results.", "structure": {"cell": {"a": 2.967, "c": 9.169}, "sites": [["W", "2a", 0, 0, 0], ["Mn", "2a", 0, 0, 0.3536], ["Al", "2a", 0, 0, 0.6911]], "relaxed_in": "r²SCAN", "starting_structure": "a calculated one from the Alexandria database"}, "values": {"is_altermagnet": false, "largest_spin_moment_within_a_sphere_μB": 0.53}, "ground_state": {"method": "r²SCAN", "program": "dft", "energy_above_hull_meV_per_atom": 206, "magnetic_order": "antiferromagnetic"}, "notes_on_the_results": {"notes": ["It isn't an altermagnet, since a translation takes one spin's atoms to the other's, which makes the two spins' bands the same at every k-point. None of the orders that were searched is one.", "The remaining notes are on the crystal's structure and ground state.", "DFT often gives a metal weak moments that the real one lacks, so this one's may not be real."]}}